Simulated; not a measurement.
{"formula": "LaAcNi2Sb2", "space_group": "P-3m1", "property": "orbital make-up of the electronic states", "method": {"name": "r²SCAN, with Löwdin's projections of the states", "program": "our DFT code", "known_error": "In our tests on 61 crystals, our DFT code and VASP agreed within 0.05 eV on a centre and 1 point on a share nine times in ten, but another choice of orbitals often changes a share by 10 to 60% of itself, and typically moves a centre by 0.1 eV, or by 0.3 for an early metal's d and 0.7 for a metal's p."}, "notes": ["Our DFT code projects the states on free atoms' orbitals, made orthogonal by Löwdin's method, and our own script averages over energy, so counts and shares are approximate.", "A shell's centre is the mean energy of the middle 80% of its filled states, over all its element's atoms, and its marks are the means around their 10% and 90% points. Its count includes its share of the bonds, so a formally empty shell has one too.", "Energies are from the Fermi level, and states are counted down to −12 eV, or −17 for La 5d, Ac 6d, Sb 5s and Sb 5p. A shell may have gaps between its marks, so its centre is a mean and needn't be a level. Weight in a distant band can pull a mark far out, and the centre too.", "Densities of states are of both spins, and are converged to about 5%, except beside narrow peaks and in dips. Those at the Fermi level are averaged over about 0.1 eV, so beside a steep edge they take in its tail.", "The rest of the states lies in shells that aren't named, such as most elements' outer s, or in no orbital, as between the atoms. Most metals' empty p shells aren't projected on, so their neighbours' counts and shares take in part of that weight.", "The d shells of La and Ac are wide enough to take in part of the neighbours' states, so their weight in the filled states and at the Fermi level can be too high.", "The f shell of La is empty in the free atom, so its count is mixed in from other states, and its weight in the filled states and at the Fermi level depends much on the projection.", "The f shell of Ac is empty in the free atom, so its count is mixed in from other states, and its weight in the filled states and at the Fermi level depends much on the projection.", "These states are calculated without spin–orbit coupling, which would split Sb 5p."], "values": {"filled_shells": {"La 5d": {"electrons_per_atom": 2.1, "centre_eV": -2.52, "lower_mark_eV": null, "upper_mark_eV": -0.6}, "La 4f": {"electrons_per_atom": 0.2, "centre_eV": -1.63, "lower_mark_eV": -4.2, "upper_mark_eV": -0.4}, "Ac 6d": {"electrons_per_atom": 2.2, "centre_eV": null, "lower_mark_eV": null, "upper_mark_eV": -0.6}, "Ac 5f": {"electrons_per_atom": 0.4, "centre_eV": -2.81, "lower_mark_eV": -8.4, "upper_mark_eV": -0.7}, "Ni 3d": {"electrons_per_atom": 9.0, "centre_eV": -1.49, "lower_mark_eV": -2.7, "upper_mark_eV": -0.8}, "Sb 5s": {"electrons_per_atom": 1.4, "centre_eV": -9.75, "lower_mark_eV": -10.2, "upper_mark_eV": -8.1}, "Sb 5p": {"electrons_per_atom": 3.7, "centre_eV": -3.1, "lower_mark_eV": -4.7, "upper_mark_eV": -0.9}}, "states_at_the_fermi_level_per_eV_per_atom": 0.33, "mean_states_per_eV_per_atom_in_ranges_from_the_fermi_level": {"−1.5 to 0 eV": 1.4, "−0.3 to 0 eV": 0.3, "0 to 0.3 eV": 0.58, "0 to 1.5 eV": 0.45}, "shares_at_the_fermi_level_percent": {"Ac 6d": 27, "Ni 3d": 22, "La 5d": 22, "Sb 5p": 13, "La 4f": 2, "Ac 5f": 2, "the rest": 11}, "states_at_the_fermi_level_per_eV_per_atom_of_its_element": {"La 5d": 0.44, "La 4f": 0.045, "Ac 6d": 0.53, "Ac 5f": 0.04, "Ni 3d": 0.22, "Sb 5s": 0.002, "Sb 5p": 0.12}}, "structure": {"cell": {"a": 4.431, "c": 8.731}, "sites": [["La", "1a", 0, 0, 0], ["Ac", "1b", 0, 0, 0.5], ["Ni", "2d", "1/3", "2/3", 0.2439], ["Sb", "2d", "1/3", "2/3", 0.7599]], "relaxed_in": "r²SCAN", "starting_structure": "a calculated one from the Alexandria database"}, "ground_state": {"method": "r²SCAN", "program": "our DFT code", "energy_above_hull_meV_per_atom": 78, "magnetic_order": "none"}, "notes_on_the_results": {"notes": ["Part of Ac 6d lies far down, among the s bands, which pull its lower mark down to −8.6 eV, and can pull its centre too, which comes out at −2.90 eV, so neither is given as a value.", "Part of La 5d lies far down, among the s bands, which pull its lower mark down to −7.4 eV, so that isn't given as a value.", "Within 1.5 eV of the Fermi level the density of states, per eV and atom and averaged over about 0.1 eV, is highest (4.15) at the lower end of that range. Within 1.5 eV of the Fermi level it is lowest (0.14) at +1.30 eV."]}, "run_times": {"this_property": ["Our DFT code, r²SCAN single point with density of states (6 atoms, 324 k-points, 2,312-point k-mesh for the density of states): 29 s on 16 vCPUs (Intel Xeon)."]}}